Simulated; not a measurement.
{"series": "Rh(CH3C(O)CHC(CH2)O)(acac)2* (acac is acetylacetonate, C5H7O2), on the clean faces of conductors", "what_changes": "the face", "about": "These values are gathered from the members' own records, and the series may have further members that aren't given here. A pair of members is compared in the methods that have both. The methods disagree on it if two put it in opposite orders, each by more than any stated margin, and it's otherwise too close to tell if one is within that margin. Signs are counted likewise. A percentage is null where the mean size is within the margin. Agreement between methods doesn't show that they're right.", "quantities": [{"quantity": "the energy of Rh(solid) + 15 CH4(g) + 6 H2O(g) → Rh(CH3C(O)CHC(CH2)O)(acac)2* + 26 H2(g), in eV", "methods_and_checks": ["Plane-wave PAW DFT. rev-vdW-DF2 made the structures and vibrations, from starts that learned potentials proposed, and r²SCAN+rVV10, optB88-vdW and RPBE are single points on those structures. optB88-vdW is close kin to rev-vdW-DF2, so their agreement shows little, and RPBE has no dispersion, so it binds large fragments too weakly. A star marks what is adsorbed. Each fragment is alone in its cell on a clean face, where a film that grows is crowded and rough. Energies are electronic, with no zero-point energy unless they say so. Against 9 binding energies of H, O and small molecules on Ru, Rh and Ir, derived from measurements, the mean absolute error was 0.33 eV (29% of the mean size) in rev-vdW-DF2, 0.49 (43%) in r²SCAN+rVV10, 0.33 (29%) in optB88-vdW and 0.29 (25%) in RPBE. In rev-vdW-DF2, all of them were too strong. RPBE's error is mostly that of NH₃ and two alkanes, which it binds too weakly or not at all. In rev-vdW-DF2, 7 differences between them of over 0.2 eV (0.61 on average) were 25% off, and 100% had the right sign. So rev-vdW-DF2 missed our pass mark (0.2 eV and 25%, with differences under 50% off and 85% right in sign). Trends between faces are barely tested. No measured case had a halogen, a precursor or a large ligand, or was on Mo or a compound. In all 26 whole reactions that were checked against tabulated enthalpies (of metal halides, carbonyls and RuO₄), all four methods put the way from the gaseous precursor to the film too far uphill, by a mean 1.6 to 1.9 eV a molecule (47% to 57% of the mean size). Their spread doesn't show this error, and how it's shared among the steps is unknown."], "members": [{"member": "MnP-type RhSi(011)", "rev-vdW-DF2": 13.31, "r²SCAN+rVV10": 14.78, "optB88-vdW": 12.37, "RPBE": 19.33}, {"member": "Rh(100)", "rev-vdW-DF2": 12.45, "r²SCAN+rVV10": 13.25, "optB88-vdW": 11.88, "RPBE": 20.29}, {"member": "Rh(111)", "rev-vdW-DF2": 13.6, "r²SCAN+rVV10": 14.45, "optB88-vdW": 13.03, "RPBE": 21.81}, {"member": "Rh(211)", "rev-vdW-DF2": 12.72, "r²SCAN+rVV10": 13.71, "optB88-vdW": 12.02, "RPBE": 20.01}], "agreement": {"margin": 0.05, "all methods but RPBE": {"on_each_member's_sign": {"agree": 4, "disagree": 0}, "on_each_pair's_order": {"agree": 5, "disagree": 1}}, "all methods": {"on_each_member's_sign": {"agree": 4, "disagree": 0}, "on_each_pair's_order": {"agree": 2, "disagree": 4}}, "r²SCAN+rVV10 against rev-vdW-DF2": {"on_each_member's_sign": {"agree": 4, "disagree": 0}, "on_each_pair's_order": {"agree": 5, "disagree": 1}, "mean_difference": 1.03, "mean_absolute_difference_as_percent_of_the_mean_size": 7.9, "mean_absolute_difference_in_changes_between_members_as_percent_of_their_mean_size": 53.2}, "optB88-vdW against rev-vdW-DF2": {"on_each_member's_sign": {"agree": 4, "disagree": 0}, "on_each_pair's_order": {"agree": 6, "disagree": 0}, "mean_difference": -0.695, "mean_absolute_difference_as_percent_of_the_mean_size": 5.3, "mean_absolute_difference_in_changes_between_members_as_percent_of_their_mean_size": 30.7}, "RPBE against rev-vdW-DF2": {"on_each_member's_sign": {"agree": 4, "disagree": 0}, "on_each_pair's_order": {"agree": 3, "disagree": 3}, "mean_difference": 7.34, "mean_absolute_difference_as_percent_of_the_mean_size": 56.4, "mean_absolute_difference_in_changes_between_members_as_percent_of_their_mean_size": 176.2}}}]}